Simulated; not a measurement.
{"formula": "Cu2HfTe3", "space_group": "C2/m", "property": "band gap under pressure", "method": {"name": "r²SCAN, from cells of slightly less and more volume with the shape and atoms relaxed, at 0 K", "program": "dft", "known_error": "In our tests of r²SCAN on nine mostly stiff crystals without moments, the gap's dE/d ln V was on average 1.0 eV from the measured one and its dE/dP 7 meV per GPa, though a soft crystal's error per GPa can be many times that."}, "notes": ["The remaining notes are on the crystal's structure and ground state.", "The ground state's two gaps alone don't show whether spin–orbit coupling has inverted the bands.", "r²SCAN puts Cu's and Ag's filled d levels too high, so such a compound's gap is typically 0.6 to 1.1 eV too narrow, and can close."], "caution": "Some of these results are doubtful; see the notes after them.", "structure": {"cell": {"a": 20.421, "b": 4.079, "c": 7.314, "beta": 98.89}, "sites": [["Cu", "4i", 0.0487, 0, 0.1492], ["Cu", "4i", 0.2859, 0, 0.5752], ["Hf", "4i", 0.3535, 0, 0.9469], ["Te", "4i", 0.0807, 0, 0.8226], ["Te", "4i", 0.2496, 0, 0.2176], ["Te", "4i", 0.4152, 0, 0.6389]], "relaxed_in": "r²SCAN", "starting_structure": "a measured one from the Crystallography Open Database"}, "values": {"gap_slope_with_pressure_meV_per_GPa": -60.5, "gap_slope_with_log_volume_eV": 2.7, "least_direct_gap_slope_with_log_volume_eV": 2.28, "hydrostatic_bulk_modulus_GPa": 44.7}, "ground_state": {"method": "r²SCAN", "program": "dft", "energy_above_hull_meV_per_atom": 0, "band_gap_eV": 0.21, "band_gap_with_spin_orbit_eV": 0.11, "magnetic_order": "none"}, "notes_on_the_results": {"notes": ["With 1% less and more volume (steps of 0.01 in ln V), and the shape and atoms relaxed, the pressure changes by +0.46 and −0.43 GPa, which is a bulk modulus of 44.7 GPa. Each 1% of volume changes a by 0.37%, b by 0.26% and c by 0.42%, and the angles too.", "The r²SCAN gap changes by −27 meV when squeezed and by +27 meV when stretched, so dE/d ln V is 2.70 eV and dE/dP is −60.5 meV per GPa.", "The least direct gap changes by −23 meV when squeezed and by +23 meV when stretched, so its dE/d ln V is 2.28 eV and its dE/dP is −51.1 meV per GPa.", "Spin–orbit coupling may invert the bands, and these values, which leave it out, could then be far off."]}, "run_times": {"this_property": ["r²SCAN relaxation in a fixed cell, 7 runs (12 atoms, 135 k-points): from 12 s (1 step) to 29 s (5 steps) on 16 vCPUs (AMD EPYC), summing to 2.4 min.", "r²SCAN single point with band energies, 3 runs (12 atoms, 100 k-points, bands at 131 k-points): 16 to 19 s each on 16 vCPUs (AMD EPYC), summing to 51 s.", "Together these used 53 vCPU-minutes."]}}